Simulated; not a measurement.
{"series": "Ru in place of Sc at the grain boundaries of Al3Sc (L12)", "what_changes": "the boundary", "about": "These values are gathered from the members' own records, and the series may have further members that aren't given here. A pair of members is compared in the methods that have both. The methods disagree on it if two put it in opposite orders, each by more than any stated margin, and it's otherwise too close to tell if one is within that margin. Signs are counted likewise. A percentage is null where the mean size is within the margin. Agreement between methods doesn't show that they're right.", "quantities": [{"quantity": "segregation energy, in eV: the guest's lowest form at the boundary less its lowest in the bulk, so negative where it's bound", "methods_and_checks": ["r²SCAN relaxations, from a learned potential's search, with the other methods as single points on those structures, scaled to their own lattices. They're at 0 K, with one guest in a small periodic cell. A guest is kept to its named sort of site, in the bulk too, though it may prefer another. In our tests on 6 cases in conducting compounds, twice the area moved the lowest segregation energy by 0.03 eV on average (3% of the mean size, and at most 0.05 eV), and the change in the work of separation by 0.02 eV on average (2% of the mean size, and at most 0.03 eV). Harder searches on other potentials found a form over 0.05 eV lower, in the bulk or at the boundary, in 1 of 20 random cases, and on the faces in 1 of 20. The wider cells were of NiAl, RuAl and TiN, the searches were in those, ZrN and TaN, and neither had a silicide or an antisite. Too few measurements could be compared to pass or fail our segregation energies in conducting compounds. Against the only one, a loosely measured free energy in NiAl, r²SCAN bound the guest too strongly, by 438% of the measured size."], "members": [{"member": "Σ11 (113)[1-10] symmetric tilt boundary", "r²SCAN": -1.17, "PBEsol": -1.07, "RPBE": -1.0}, {"member": "Σ5 (210)[001] symmetric tilt boundary", "r²SCAN": -0.73, "PBEsol": -0.68, "RPBE": -0.62}, {"member": "Σ3 (112)[1-10] symmetric tilt boundary", "r²SCAN": -1.47, "PBEsol": -1.4, "RPBE": -1.23}, {"member": "Σ5 (310)[001] symmetric tilt boundary", "r²SCAN": -1.08, "PBEsol": -0.97, "RPBE": -0.95}], "agreement": {"margin": 0.05, "all methods": {"on_each_member's_sign": {"agree": 4, "disagree": 0}, "on_each_pair's_order": {"agree": 5, "disagree": 0, "too_close_to_tell": 1}}, "PBEsol against r²SCAN": {"on_each_member's_sign": {"agree": 4, "disagree": 0}, "on_each_pair's_order": {"agree": 6, "disagree": 0}, "mean_difference": 0.0825, "mean_absolute_difference_as_percent_of_the_mean_size": 7.4, "mean_absolute_difference_in_changes_between_members_as_percent_of_their_mean_size": 9.1}, "RPBE against r²SCAN": {"on_each_member's_sign": {"agree": 4, "disagree": 0}, "on_each_pair's_order": {"agree": 5, "disagree": 0, "too_close_to_tell": 1}, "mean_difference": 0.163, "mean_absolute_difference_as_percent_of_the_mean_size": 14.6, "mean_absolute_difference_in_changes_between_members_as_percent_of_their_mean_size": 18.6}}}, {"quantity": "change in the ideal work of separation, in eV for each guest, when the boundary is parted into two free faces, with the guest in its lowest form on or just under either face", "methods_and_checks": ["r²SCAN relaxations, from a learned potential's search, with the other methods as single points on those structures, scaled to their own lattices. They're at 0 K, with one guest in a small periodic cell. A guest is kept to its named sort of site, in the bulk too, though it may prefer another. In our tests on 6 cases in conducting compounds, twice the area moved the lowest segregation energy by 0.03 eV on average (3% of the mean size, and at most 0.05 eV), and the change in the work of separation by 0.02 eV on average (2% of the mean size, and at most 0.03 eV). Harder searches on other potentials found a form over 0.05 eV lower, in the bulk or at the boundary, in 1 of 20 random cases, and on the faces in 1 of 20. The wider cells were of NiAl, RuAl and TiN, the searches were in those, ZrN and TaN, and neither had a silicide or an antisite. Too few measurements could be compared to pass or fail our changes to cohesion in conducting compounds. r²SCAN had the right sign for 0 of 2 guests that mechanical tests find to strengthen NiAl's boundaries, or for 2 of 2 with the guest left where the cut finds it. No other compound was checked."], "members": [{"member": "Σ11 (113)[1-10] symmetric tilt boundary", "r²SCAN": 0.04, "PBEsol": -0.04, "RPBE": 0.01}, {"member": "Σ5 (210)[001] symmetric tilt boundary", "r²SCAN": -0.51, "PBEsol": -0.55, "RPBE": -0.45}, {"member": "Σ3 (112)[1-10] symmetric tilt boundary", "note": "In r²SCAN, on the faces, the cell without the guest is magnetic, which may be an artefact. ", "r²SCAN": -0.55, "PBEsol": -0.59, "RPBE": -0.42}, {"member": "Σ5 (310)[001] symmetric tilt boundary", "r²SCAN": -0.17, "PBEsol": -0.3, "RPBE": -0.16}], "agreement": {"margin": 0.05, "all methods": {"on_each_member's_sign": {"agree": 3, "disagree": 0, "too_close_to_tell": 1}, "on_each_pair's_order": {"agree": 5, "disagree": 0, "too_close_to_tell": 1}}, "PBEsol against r²SCAN": {"on_each_member's_sign": {"agree": 3, "disagree": 0, "too_close_to_tell": 1}, "on_each_pair's_order": {"agree": 5, "disagree": 0, "too_close_to_tell": 1}, "mean_difference": -0.0725, "mean_absolute_difference_as_percent_of_the_mean_size": 22.8, "mean_absolute_difference_in_changes_between_members_as_percent_of_their_mean_size": 14.7}, "RPBE against r²SCAN": {"on_each_member's_sign": {"agree": 3, "disagree": 0, "too_close_to_tell": 1}, "on_each_pair's_order": {"agree": 5, "disagree": 0, "too_close_to_tell": 1}, "mean_difference": 0.0425, "mean_absolute_difference_as_percent_of_the_mean_size": 18.1, "mean_absolute_difference_in_changes_between_members_as_percent_of_their_mean_size": 25.1}}}]}